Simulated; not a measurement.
{"series": "Al(C2H5)F2* → AlF2* + C2H5*, on the clean faces of conductors", "what_changes": "the face", "about": "These values are gathered from the members' own records, and the series may have further members that aren't given here. A pair of members is compared in the methods that have both. The methods disagree on it if two put it in opposite orders, each by more than any stated margin, and it's otherwise too close to tell if one is within that margin. Signs are counted likewise. A percentage is null where the mean size is within the margin. Agreement between methods doesn't show that they're right.", "quantities": [{"quantity": "the reaction's energy, in eV", "methods_and_checks": ["Plane-wave PAW DFT. rev-vdW-DF2 made the structures and vibrations, from starts that learned potentials proposed, and r²SCAN+rVV10, optB88-vdW and RPBE are single points on those structures. optB88-vdW is close kin to rev-vdW-DF2, so their agreement shows little, and RPBE has no dispersion, so it binds large fragments too weakly. A star marks what is adsorbed. Each fragment is alone in its cell on a clean face, where a film that grows is crowded and rough. Energies are electronic, with no zero-point energy unless they say so. Against 9 binding energies of H, O and small molecules on Ru, Rh and Ir, derived from measurements, the mean absolute error was 0.33 eV (29% of the mean size) in rev-vdW-DF2, 0.49 (43%) in r²SCAN+rVV10, 0.33 (29%) in optB88-vdW and 0.29 (25%) in RPBE. In rev-vdW-DF2, all of them were too strong. RPBE's error is mostly that of NH₃ and two alkanes, which it binds too weakly or not at all. In rev-vdW-DF2, 7 differences between them of over 0.2 eV (0.61 on average) were 25% off, and 100% had the right sign. So rev-vdW-DF2 missed our pass mark (0.2 eV and 25%, with differences under 50% off and 85% right in sign). Trends between faces are barely tested. No measured case had a halogen, a precursor or a large ligand, or was on Mo or a compound. In all 26 whole reactions that were checked against tabulated enthalpies (of metal halides, carbonyls and RuO₄), all four methods put the way from the gaseous precursor to the film too far uphill, by a mean 1.6 to 1.9 eV a molecule (47% to 57% of the mean size). Their spread doesn't show this error, and how it's shared among the steps is unknown."], "members": [{"member": "Al₃Ta(110)", "rev-vdW-DF2": 0.8, "r²SCAN+rVV10": 0.94, "optB88-vdW": 0.82, "RPBE": 0.68}, {"member": "Al₃Ti(110)", "rev-vdW-DF2": 0.52, "r²SCAN+rVV10": 0.62, "optB88-vdW": 0.54, "RPBE": 0.41}, {"member": "CoAl(110)", "rev-vdW-DF2": -0.23, "r²SCAN+rVV10": -0.38, "optB88-vdW": -0.03, "RPBE": 0.02}, {"member": "D0₂₃-ZrAl₃(110)", "rev-vdW-DF2": 0.45, "r²SCAN+rVV10": 0.56, "optB88-vdW": 0.48, "RPBE": 0.34}, {"member": "IrAl(110)", "rev-vdW-DF2": -0.2, "r²SCAN+rVV10": -0.24, "optB88-vdW": -0.06, "RPBE": -0.09}, {"member": "NiAl(100)", "rev-vdW-DF2": 0.07, "r²SCAN+rVV10": 0.18, "optB88-vdW": 0.08, "RPBE": 0.09}, {"member": "NiAl(110)", "rev-vdW-DF2": 0.65, "r²SCAN+rVV10": 0.73, "optB88-vdW": 0.69, "RPBE": 0.65}, {"member": "Ni₂Al₃(10-11)", "rev-vdW-DF2": 0.27, "r²SCAN+rVV10": 0.36, "optB88-vdW": 0.3, "RPBE": 0.32}, {"member": "RhAl(110)", "rev-vdW-DF2": 0.1, "r²SCAN+rVV10": 0.14, "optB88-vdW": 0.22, "RPBE": 0.21}, {"member": "RuAl(100)", "rev-vdW-DF2": 0.75, "r²SCAN+rVV10": 1.17, "optB88-vdW": 0.72, "RPBE": 0.77}, {"member": "RuAl(110)", "rev-vdW-DF2": -0.22, "r²SCAN+rVV10": -0.24, "optB88-vdW": -0.1, "RPBE": -0.16}, {"member": "γ-TiAl(110)", "rev-vdW-DF2": 0.54, "r²SCAN+rVV10": 0.63, "optB88-vdW": 0.56, "RPBE": 0.45}], "agreement": {"margin": 0.05, "all methods but RPBE": {"on_each_member's_sign": {"agree": 11, "disagree": 0, "too_close_to_tell": 1}, "on_each_pair's_order": {"agree": 59, "disagree": 2, "too_close_to_tell": 5}}, "all methods": {"on_each_member's_sign": {"agree": 11, "disagree": 0, "too_close_to_tell": 1}, "on_each_pair's_order": {"agree": 57, "disagree": 3, "too_close_to_tell": 6}}, "r²SCAN+rVV10 against rev-vdW-DF2": {"on_each_member's_sign": {"agree": 12, "disagree": 0}, "on_each_pair's_order": {"agree": 60, "disagree": 0, "too_close_to_tell": 6}, "mean_difference": 0.0808, "mean_absolute_difference_as_percent_of_the_mean_size": 29.0, "mean_absolute_difference_in_changes_between_members_as_percent_of_their_mean_size": 30.9}, "optB88-vdW against rev-vdW-DF2": {"on_each_member's_sign": {"agree": 11, "disagree": 0, "too_close_to_tell": 1}, "on_each_pair's_order": {"agree": 59, "disagree": 0, "too_close_to_tell": 7}, "mean_difference": 0.06, "mean_absolute_difference_as_percent_of_the_mean_size": 16.2, "mean_absolute_difference_in_changes_between_members_as_percent_of_their_mean_size": 16.6}, "RPBE against rev-vdW-DF2": {"on_each_member's_sign": {"agree": 11, "disagree": 0, "too_close_to_tell": 1}, "on_each_pair's_order": {"agree": 58, "disagree": 0, "too_close_to_tell": 8}, "mean_difference": 0.0158, "mean_absolute_difference_as_percent_of_the_mean_size": 21.9, "mean_absolute_difference_in_changes_between_members_as_percent_of_their_mean_size": 28.5}}}, {"quantity": "the barrier, as the rise from the reactants to the highest of them, the top and the products, in eV", "methods_and_checks": ["Plane-wave PAW DFT. rev-vdW-DF2 made the structures and vibrations, from starts that learned potentials proposed, and r²SCAN+rVV10, optB88-vdW and RPBE are single points on those structures. optB88-vdW is close kin to rev-vdW-DF2, so their agreement shows little, and RPBE has no dispersion, so it binds large fragments too weakly. A star marks what is adsorbed. Each fragment is alone in its cell on a clean face, where a film that grows is crowded and rough. Energies are electronic, with no zero-point energy unless they say so. Against 15 barriers of small molecules on Ru, Rh, Ir and NiAl, derived from measurements (three are those of functionals that match molecular beams, one of them RPBE), the mean absolute error was 0.41 eV (46% of the mean size) in rev-vdW-DF2, 0.50 (55%) in r²SCAN+rVV10, 0.35 (39%) in optB88-vdW and 0.16 (18%) in RPBE. On average rev-vdW-DF2 put the 7 from the gas 0.56 eV (77%) too low, the 5 splittings on the surface 0.29 eV (31%) too low and the 3 recombinations 0.28 eV (22%) too high. In rev-vdW-DF2, 29 differences between them of over 0.2 eV (0.87 on average) were 58% off, and 86% had the right sign. So rev-vdW-DF2 missed our pass mark (0.2 eV and 25%, with differences under 50% off and 85% right in sign). RPBE met it. Trends between faces are barely tested. No measured case had a halogen, a precursor or a large ligand, or was on Mo or a silicide. In all 26 whole reactions that were checked against tabulated enthalpies (of metal halides, carbonyls and RuO₄), all four methods put the way from the gaseous precursor to the film too far uphill, by a mean 1.6 to 1.9 eV a molecule (47% to 57% of the mean size). Their spread doesn't show this error, and how it's shared among the steps is unknown."], "members": [{"member": "Al₃Ta(110)", "rev-vdW-DF2": 0.88, "r²SCAN+rVV10": 0.98, "optB88-vdW": 0.91, "RPBE": 0.91}, {"member": "Al₃Ti(110)", "rev-vdW-DF2": 0.52, "r²SCAN+rVV10": 0.62, "optB88-vdW": 0.54, "RPBE": 0.53}, {"member": "CoAl(110)", "note": "In DFT a rough band between a minimum of the reactants and one of the products showed no saddle above both, so the top is the highest minimum on it. ", "rev-vdW-DF2": 0.14, "r²SCAN+rVV10": 0.0, "optB88-vdW": 0.31, "RPBE": 0.48}, {"member": "D0₂₃-ZrAl₃(110)", "rev-vdW-DF2": 0.47, "r²SCAN+rVV10": 0.56, "optB88-vdW": 0.51, "RPBE": 0.49}, {"member": "IrAl(110)", "note": "On a rigid slab the saddle has no imaginary mode, so its lowest one is left out of the rates. ", "rev-vdW-DF2": 0.18, "r²SCAN+rVV10": 0.06, "optB88-vdW": 0.33, "RPBE": 0.4}, {"member": "NiAl(100)", "rev-vdW-DF2": 0.5, "r²SCAN+rVV10": 0.57, "optB88-vdW": 0.56, "RPBE": 0.68}, {"member": "NiAl(110)", "rev-vdW-DF2": 0.82, "r²SCAN+rVV10": 0.87, "optB88-vdW": 0.84, "RPBE": 0.9}, {"member": "Ni₂Al₃(10-11)", "rev-vdW-DF2": 0.53, "r²SCAN+rVV10": 0.57, "optB88-vdW": 0.57, "RPBE": 0.69}, {"member": "RhAl(110)", "r²SCAN+rVV10": 0.62, "optB88-vdW": 0.85, "RPBE": 1.04}, {"member": "RuAl(100)", "rev-vdW-DF2": 1.33, "r²SCAN+rVV10": 1.61, "optB88-vdW": 1.32, "RPBE": 1.24}, {"member": "RuAl(110)", "rev-vdW-DF2": 0.05, "r²SCAN+rVV10": 0.09, "optB88-vdW": 0.03, "RPBE": 0.0}, {"member": "γ-TiAl(110)", "note": "In DFT a rough band between a minimum of the reactants and one of the products showed no saddle above both, so the top is the highest minimum on it.", "rev-vdW-DF2": 0.56, "r²SCAN+rVV10": 0.63, "optB88-vdW": 0.57, "RPBE": 0.58}]}]}